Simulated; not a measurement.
{"formula": "CsCu2IBrCl", "space_group": "P2_1/m", "property": "electric field gradients and quadrupole couplings", "method": {"name": "r²SCAN+rVV10", "program": "dft", "known_error": "In our tests on 74 crystals, 83 quadrupole couplings of various elements lay typically 10% from the measured ones, and within 25% four times in five, though small ones can be far off."}, "notes": ["The gradients are for atoms at rest. Vzz is the tensor's principal value of largest size. A coupling is the size of eQVzz/h, for the isotope's tabulated quadrupole moment Q (Stone, IAEA, INDC(NDS)-0833, 2021).", "Spin–orbit coupling is left out, which can move the gradients at and beside I. In our tests it moved some heavy elements' by next to nothing, and Bi's in Bi₂Se₃ by over half.", "The remaining notes are on the crystal's structure and ground state.", "r²SCAN binds monovalent Cu in halides too weakly against divalent Cu and the metal, by 0.3 to 0.5 eV for each Cu atom in our tests against measurement. So it makes the real CuCl, CuBr and CuI unstable, and halides with less Cu too stable.", "r²SCAN+rVV10 puts Cu's and Ag's filled d levels too high, so such a compound's gap is typically 1 to 2 eV too narrow, and can close."], "caution": "Some of these results are doubtful; see the notes after them.", "structure": {"cell": {"a": 7.779, "b": 5.833, "c": 8.09, "beta": 110.15}, "sites": [["Cs", "2e", 0.173, 0.25, 0.3435], ["Cu", "4f", 0.3831, 0.5255, 0.8466], ["I", "2e", 0.6668, 0.25, 0.8903], ["Br", "2e", 0.121, 0.25, 0.7688], ["Cl", "2e", 0.6457, 0.25, 0.3985]], "relaxed_in": "r²SCAN+rVV10", "starting_structure": "a calculated one from the Open Quantum Materials Database"}, "values": {"sites": {"Cs": {"Vzz_1e21_V_per_m2": 2.34, "asymmetry": 0.95, "isotope": "133Cs", "quadrupole_coupling_size_MHz": 0.194, "highest_NQR_line_MHz": 0.038}, "Cu": {"Vzz_1e21_V_per_m2": -2.41, "asymmetry": 0.83, "Vzz_axis": "at 30° to its shortest bond (to Cl)", "isotope": "63Cu", "quadrupole_coupling_size_MHz": 12.8, "highest_NQR_line_MHz": 7.12}, "I": {"Vzz_1e21_V_per_m2": 20.4, "asymmetry": 0.95, "isotope": "127I", "quadrupole_coupling_size_MHz": 340, "highest_NQR_line_MHz": 90.6}, "Br": {"Vzz_1e21_V_per_m2": -13.8, "asymmetry": 0.35, "isotope": "79Br", "quadrupole_coupling_size_MHz": 103, "highest_NQR_line_MHz": 52.7}, "Cl": {"Vzz_1e21_V_per_m2": 8.42, "asymmetry": 0.86, "isotope": "35Cl", "quadrupole_coupling_size_MHz": 16.6, "highest_NQR_line_MHz": 9.27}}}, "ground_state": {"method": "r²SCAN+rVV10", "program": "dft", "energy_above_hull_meV_per_atom": 4, "magnetic_order": "none"}, "notes_on_the_results": {"notes": ["By Löwdin's projections, Cu's d orbitals hold 9.88 electrons, and dxy + dx²−y² − (dxz + dyz)/2 − dz² is −0.01, with z along the axis of Vzz. These counts move charge from anions to cations, so they compare only between sites with like neighbours, and to about 0.03 electron. A positive imbalance makes Vzz more positive, but uneven p orbitals, which aren't counted, often outweigh it.", "Where the asymmetry is near 1, Vzz's sign and axis say little."]}, "run_times": {"this_property": ["r²SCAN+rVV10 single point with electric field gradients (12 atoms, 120 k-points): 7 s on 16 vCPUs (AMD EPYC).", "r²SCAN+rVV10 single point (12 atoms, 120 k-points): 19 s on 16 vCPUs (Intel Xeon).", "Together these used 6.9 vCPU-minutes."]}}